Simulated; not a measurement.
{"formula": "Fe2AlSi", "space_group": "P4/mmm", "property": "magnetic ordering temperature, exchange couplings and magnons", "method": {"name": "r²SCAN linear response, with a classical Monte Carlo", "program": "The DFT code and UppASD 6.0.2"}, "notes": ["The spins are turned slightly, with all the electrons free to relax, and the energy is mapped on E = −Σ J e·e over pairs of unit vectors, so a positive J favours parallel spins.", "The Curie–Weiss temperature is much rougher than an ordering temperature, and can have the wrong sign where couplings compete.", "A coupling's neighbours are the number of such pairs that an atom of its first site has, on average.", "The remaining notes are on the crystal's structure and ground state.", "r²SCAN puts the magnetic metals Cr, Fe and Co too low in energy beside many of their compounds, so one that has been made can seem unstable, most of all where that element is among its competing phases."], "caution": "Some of these results are doubtful; see the notes after them.", "values": {"curie_temperature_K": 18, "mean_field_temperature_K": 20, "curie_weiss_temperature_K": 20, "model_keeps_the_order": true, "magnon_bandwidth_meV": 95, "mean_spins_with_what_they_induce_μB": {"Fe": 0.18}, "chief_couplings": [{"pair": "Fe–Fe", "distance_Å": 2.77, "neighbours": 4, "J_meV": -0.39}, {"pair": "Fe–Fe", "distance_Å": 2.79, "neighbours": 2, "J_meV": -0.6}, {"pair": "Fe–Fe", "distance_Å": 3.93, "neighbours": 2, "J_meV": 0.25}, {"pair": "Fe–Fe", "distance_Å": 3.93, "neighbours": 10, "J_meV": 0.13}, {"pair": "Fe–Fe", "distance_Å": 4.81, "neighbours": 8, "J_meV": 0.1}, {"pair": "Fe–Fe", "distance_Å": 6.2, "neighbours": 16, "J_meV": 0.12}, {"pair": "Fe–Fe", "distance_Å": 6.23, "neighbours": 8, "J_meV": 0.1}]}, "structure": {"cell": {"a": 3.92, "c": 2.787}, "sites": [["Fe", "2e", 0, 0.5, 0.5], ["Al", "1a", 0, 0, 0], ["Si", "1c", 0.5, 0.5, 0]], "relaxed_in": "r²SCAN", "starting_structure": "a calculated one from the Alexandria database"}, "ground_state": {"method": "r²SCAN", "program": "dft", "energy_above_hull_meV_per_atom": 44, "magnetic_order": "ferromagnetic", "kind_of_order_is_decided_in_this_method": false}, "notes_on_the_results": {"notes": ["No d or f shell in it has a moment of over 0.25 μB, so the model takes the atoms with the largest moments for its spins. Such moments needn't act as rigid spins, so its temperatures may be far off.", "In this calculation it is a metal.", "All of one atom's couplings add up to: Fe +5.12 meV. The model fades them out between 12 and 24 Å, and each sum is of the faded ones, though the chief couplings are given whole. Couplings that aren't listed change these sums markedly.", "In the model this order is stable against every small turn, so no spiral, canting or other order lies lower.", "Moments this small change their size as they turn, which the model leaves out, so the temperatures may be wrong by a factor of two or more. Couplings that oppose this order cancel 50% of those that favour it. The Monte Carlo's figure is sensitive to errors in that share.", "The magnons are from linear spin-wave theory without anisotropy, and the stiffness D of ħω = Dq² is 283 meV Å². That is an exchange stiffness A of 0.95 pJ/m. But the long waves depend too much on distant couplings for that to be given as a value. The higher magnons would be broadened by the electrons' spin flips. The model holds these small moments at a fixed size, so its magnons may be far off.", "The response is on a k-mesh of 2,000 points, with a smearing of 0.1 eV.", "A metal's distant couplings converge slowly. In our test on 142 metals of up to 16 atoms, by the force theorem, a k-mesh 1.5 times as fine, with the couplings faded out by 36 Å, changed the mean-field temperature by a median 1%. It changed those stiffnesses and magnon speeds that we would give as values by a median 3%, and one in ten by over 14%, and it reversed the order's stability against small turns in 9 of the metals.", "The remaining notes are on the crystal's structure and ground state.", "Another structure of this formula, one from OQMD in space group Pm-3m, lies 16 meV per atom below the crystal.", "The magnetic order is undecided, since the lowest states are too close to rank with confidence. DFT often gives a metal weak moments that the real one lacks, so this one's may not be real."]}, "run_times": {"this_property": ["r²SCAN single point (4 atoms, 320 k-points, spin-polarised, light settings): 5 s on 4 vCPUs (AMD EPYC).", "r²SCAN single point with exchange couplings (4 atoms, 2,000 k-points, spin-polarised): 5.4 min on 4 vCPUs (Intel Xeon).", "UppASD, classical Heisenberg Monte Carlo temperature scan with the model's ground state and spin waves (2 spins and 2,720 couplings per cell, supercells of some thousands of spins): 6.8 min on 4 vCPUs (Intel Xeon).", "Together these used 49 vCPU-minutes."]}}